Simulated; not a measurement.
{"formula": "B6P", "space_group": "R-3m", "property": "the band gap as a Kohn–Sham gap plus an explicit derivative discontinuity", "method": {"name": "the GLLB-SC potential, starting from the crystal as relaxed in r²SCAN", "program": "GPAW 26.7.0", "run_in": "GLLB-SC", "in_general": "Kuisma and colleagues' potential (2010) models exact exchange, and jumps when an electron is added. It runs self-consistently on the ground state's structure, in any antiferromagnetic order, without spin–orbit coupling. Against measured gaps (Tran and Blaha's list, 2017), at measured cells, ours err by 0.35 eV without bias for 29 common s–p semiconductors. They average 0.8 eV too high for 19 wide-gap insulators, and 0.9 too low for four copper(I) compounds. GPAW gives the levels and the discontinuity, and our own scripts find the band edges. Any check in JDFTx uses pseudopotentials from an atomic solver of our own, since it can't read GPAW's files."}, "values": {"band_gap_in_GLLB-SC_in_eV": 3.59, "excess_of_the_least_direct_gap_over_the_band_gap_in_GLLB-SC_in_eV": 0.25}, "structure": {"cell": {"a": 5.98, "c": 11.829}, "sites": [["B", "18h", 0.1046, 0.8954, 0.3826], ["B", "18h", 0.1555, 0.8445, 0.5284], ["P", "6c", 0, 0, 0.0949]], "relaxed_in": "r²SCAN", "starting_structure": "a calculated one from the Materials Project"}, "notes_on_the_results": {"notes": ["Band gap in GLLB-SC, by GPAW, on the structure that r²SCAN gave: 3.59 eV, indirect, from the zone-boundary point k = (0, 0, 1.5) to the zone-boundary point k = (0.5, 0, 0.5). The least direct gap is 3.84 eV, at the zone-boundary point k = (0.5, 0, 0.5). Here k is in the reciprocal axes of the conventional cell.", "The Kohn–Sham levels lie 2.54 eV apart, and the derivative discontinuity raises the empty ones by 1.05 eV.", "Band gap in r²SCAN itself, by our DFT code in the ground state: 2.67 eV, indirect, from the zone-boundary point k = (0, 0, 1.5) to the zone-boundary point k = (0.5, 0, 0.5)."]}, "run_times": {"this_calculation": ["GPAW, GLLB-SC ground state and band-edge search (14 atoms, 80 k-points): 57 s on 16 vCPUs (AMD EPYC)."]}}